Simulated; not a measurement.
{"formula": "CrMoO4F", "space_group": "P4/nmm", "property": "electronic permittivity and Born charges", "method": {"name": "HSE06 perturbation theory, with the ions held, on the structure from r²SCAN+U (U = 1 eV on Cr and 2.7 eV on Mo), in its magnetic order and averaged over that order's domains", "program": "dft", "known_error": "In our tests of HSE06 on 15 magnetic insulators, beside four in which it gave no value or didn't finish, the electronic permittivity was typically 6% from the measured one, and no crystal's mean error was much over 10%, except in two compounds of Eu, whose values were 20 and 51% too high."}, "notes": ["The indices and the reflectance, at normal incidence, hold well below the gap and above the vibrations, and the polarisability is by Clausius and Mossotti's relation. A single permittivity is a mean over directions, and the single index and the reflectance follow from the mean electronic permittivity. The principal indices are listed lowest first, and the birefringence is their spread.", "Tensors have x along a and y in the plane of a and b, and a Born tensor is that of the atom at its site's listed position, with a row for each direction of the field.", "The remaining notes are on the crystal's structure and ground state.", "In our tests on oxides, the gap in r²SCAN with a U missed measured ones by 0.5 eV on average, and was about as often too wide as too narrow.", "r²SCAN+U can choose the wrong magnetic order, or give one to a crystal that really has none."], "caution": "Some of these results are doubtful; see the notes after them.", "values": {"electronic_permittivity": 3.82, "refractive_index": 1.95, "principal_refractive_indices": [1.742, 2.053, 2.053], "birefringence": 0.311, "reflectance_below_the_gap": 0.104, "electronic_polarisability_Å3_per_formula_unit": 10.6, "electronic_permittivity_tensor": [[4.21, 0, 0], [0, 4.21, 0], [0, 0, 3.03]], "born_charges_e": [{"site": "Cr", "mean": 4.45, "tensor": [[4.98, 0, 0], [0, 4.98, 0], [0, 0, 3.39]]}, {"site": "Mo", "mean": 4.69, "tensor": [[5.11, 0, 0], [0, 5.11, 0], [0, 0, 3.85]]}, {"site": "O", "mean": -1.94, "tensor": [[-0.64, 0, 0], [0, -4.01, 1.35], [0, 0.57, -1.18]]}, {"site": "F", "mean": -1.38, "tensor": [[-0.79, 0, 0], [0, -0.79, 0], [0, 0, -2.55]]}]}, "structure": {"origin_choice": 2, "cell": {"a": 6.824, "c": 3.941}, "sites": [["Cr", "2c", 0.25, 0.25, 0.252], ["Mo", "2a", 0.75, 0.25, 0], ["O", "8i", 0.25, 0.5352, 0.2492], ["F", "2c", 0.25, 0.25, 0.7513]], "relaxed_in": "r²SCAN+U (U = 1 eV on Cr and 2.7 eV on Mo)", "starting_structure": "a calculated one from the Open Quantum Materials Database"}, "ground_state": {"method": "r²SCAN+U", "program": "dft", "energy_above_hull_meV_per_atom": 21, "magnetic_order": "antiferromagnetic"}, "notes_on_the_results": {"notes": ["The structure's stability wasn't tested in HSE06. In r²SCAN+U a vibration at Γ is imaginary, at 68i cm⁻¹."]}, "run_times": {"this_property": ["HSE06 single point (28 atoms, 16 k-points, spin-polarised): 74 s on 16 vCPUs (Intel Xeon).", "HSE06 DFPT permittivity and Born charges with their ground state (28 atoms, 16 k-points, further k-points of its own for the field's response, spin-polarised): 9.1 min on 32 vCPUs (Intel Xeon).", "Together these used 5.2 vCPU-hours."]}}